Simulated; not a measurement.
{"formula": "MoTe2", "space_group": "P2_1/m", "property": "plasma frequency and Fermi velocity", "method": {"name": "r²SCAN+rVV10", "program": "The DFT code and BoltzTraP2 26.3.1", "known_error": "In our tests on 28 metals, its plasma frequencies missed the measured ones by 13% in the median and were mostly too high, most of all in the magnets Fe and FeSn, at 1.7 and 2.6 times the measured."}, "notes": ["BoltzTraP2 interpolated the bands from 1378 irreducible k-points. The sums over the Fermi surface are at 300 K, without spin–orbit coupling. The plasma frequency is Drude's, unscreened. All electrons are taken to have one mean free path λ, which isn't calculated. Correlations that make electrons heavier are left out."], "caution": "Some of these results are doubtful; see the notes after them.", "structure": {"cell": {"a": 6.322, "b": 3.494, "c": 14.17, "beta": 92.65}, "sites": [["Mo", "2e", 0.1791, 0.25, 0.4929], ["Mo", "2e", 0.6807, 0.25, 0.0074], ["Te", "2e", 0.0838, 0.25, 0.1022], ["Te", "2e", 0.4078, 0.25, 0.8548], ["Te", "2e", 0.5615, 0.25, 0.3977], ["Te", "2e", 0.9356, 0.25, 0.6451]], "relaxed_in": "r²SCAN+rVV10", "starting_structure": "a calculated one from the Materials Project"}, "values": {"plasma_frequency_eV": 1.0, "rms_fermi_velocity_1e5_m_per_s": 2.12, "resistivity_times_mean_free_path_1e-16_ohm_m2": 115, "lowest_plasma_frequency_eV": 0.78, "highest_plasma_frequency_eV": 1.15, "resistivity_times_mean_free_path_along_best_axis_1e-16_ohm_m2": 97.0, "resistivity_times_mean_free_path_along_worst_axis_1e-16_ohm_m2": 160}, "ground_state": {"method": "r²SCAN+rVV10", "program": "dft", "energy_above_hull_meV_per_atom": 15, "magnetic_order": "none"}, "notes_on_the_results": {"notes": ["The plasma frequency is 1.15 eV along b, 1.04 along a and 0.78 normal to the ab plane, with a root mean square of 1.00.", "The resistivity times λ is 97.0 × 10⁻¹⁶ Ω m² along b, 105 at 3° from a and 160 at 3° from the normal to the ab plane, with a harmonic mean of 115.", "These figures aren't quite converged: between the two densest k-meshes that were used, the lowest, the middle and the highest plasma frequency differ by 0.03, 0.07 and 0.04 eV, and their root mean square by 5%.", "A check of the slopes at some points suggests that the interpolation makes the plasma frequency about 5% too low.", "In this method it has few carriers, whose number rests on a slight overlap of the bands, so these figures are only rough.", "The remaining notes are on the crystal's structure and ground state.", "The crystal lies 15 meV per atom above another structure of this formula, a measured one (COD 9009147) in space group P6_3/mmc."]}, "run_times": {"this_property": ["r²SCAN+rVV10 single point with band energies, 8 runs (12 atoms, 160 k-points): from 13 s (bands at 72 k-points) to 50 s (bands at 689 k-points) on 16 vCPUs (AMD EPYC), summing to 4.5 min.", "BoltzTraP2, band interpolation and Boltzmann transport, 4 runs (12 atoms, 6 bands): from 2 s (72 irreducible k-points) to 8 s (1,378 irreducible k-points) on 4 vCPUs (Intel Xeon), summing to 15 s.", "Together these used 73 vCPU-minutes."]}}